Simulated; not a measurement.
{"formula": "Ba2PaScAs4", "space_group": "P2/m", "property": "relaxed structure and formation energy", "method": {"name": "r²SCAN+rVV10", "program": "dft", "known_error": "On compounds of Pa to Cm in our tests, with or without rVV10, it missed over 50 measured formation enthalpies by 0.07 to 0.08 eV per atom and 147 volumes by 2.2% on average. Its competing phases and elements may have used any of our builds. Put on one zero, their energies agreed within 0.13 meV per atom in nine of ten, but about one magnetic run in fifty ended in another state."}, "notes": ["A learned potential took the relaxation's first steps, and DFT finished it. No distortion of lower symmetry was looked for, except any that an order of spins or orbitals brings, so the crystal may be unstable against one.", "The values with spin–orbit coupling rest on a further run, with no atom moved. All the others leave it out. With Pa to Cm we haven't tested the coupling's effect on the formation energy against measurement, and it can differ much between functionals and between programs.", "The hull is built from a list of measured and predicted phases of these elements, in the same method. Most of those were relaxed by a learned potential and then loosely by DFT, which in a few left the potential's cell as it was.", "In our tests the cohesive energies of 22 transition metals missed by 0.4 eV per atom on average, and a compound carries its elements' errors in proportion.", "In our tests the cohesive energies of Th to Cm missed by up to 1 eV per atom.", "A label such as Ba1 counts that element's sites, in the structure's order.", "Our list of phases has no other structure of this formula, so none was compared.", "Few compounds of Pa have been made, so a missing competing phase is likelier than usual.", "Protactinium has no stable isotope, so this crystal is radioactive."], "caution": "Some of these results are doubtful; see the notes after them.", "values": {"formation_energy_eV_per_atom": -1.395, "energy_above_hull_meV_per_atom": 40, "cohesive_energy_eV_per_atom": 4.87, "band_gap_eV": 0.22, "gap_is_direct": false, "least_direct_gap_eV": 0.37, "density_g_per_cm3": 6.18, "volume_Å3_per_atom": 28.55, "magnetic_order": "none", "formation_energy_with_spin_orbit_eV_per_atom": -1.406, "band_gap_with_spin_orbit_eV": 0.2, "least_direct_gap_with_spin_orbit_eV": 0.3, "dimensions_of_bonding": 3, "is_polar": false, "nearest_neighbours_Å": {"Pa–As": 2.83, "Sc–As": 2.83, "Ba–As": 3.29}, "neighbours": {"Ba1": "6 As (2 at 3.29 and 4 at 3.30 Å) [BaAs₆ octahedron, angles 79 to 101°]", "Ba2": "6 As at 3.29 Å [BaAs₆ octahedron, angles 79 to 101°]", "Pa": "6 As (2 at 2.83 and 4 at 2.87 Å) [PaAs₆ octahedron, angles 84 to 96°]", "Sc": "6 As (2 at 2.83 and 4 at 2.86 Å) [ScAs₆ octahedron, angles 83 to 97°]", "As1": "1 Sc at 2.83 Å, 2 Pa at 2.87 Å and 3 Ba at 3.29 Å", "As2": "1 Pa at 2.83 Å, 2 Sc at 2.86 Å and 3 Ba (1 at 3.29 and 2 at 3.30 Å)"}, "lowest_mixture_of_other_formulas": [{"formula": "Ba2PaAs3", "space_group": "C2/m", "share_of_atoms": 0.75, "formation_energy_eV_per_atom": -1.376, "structure_is_from": "Alexandria"}, {"formula": "ScAs", "space_group": "Fm-3m", "share_of_atoms": 0.25, "formation_energy_eV_per_atom": -1.612, "structure_is_from": "the Materials Project"}], "energy_above_that_mixture_meV_per_atom": 40}, "structure": {"cell": {"a": 7.239, "b": 4.275, "c": 7.781, "beta": 108.46}, "sites": [["Ba", "1a", 0, 0, 0], ["Ba", "1e", 0.5, 0.5, 0], ["Pa", "1f", 0, 0.5, 0.5], ["Sc", "1g", 0.5, 0, 0.5], ["As", "2m", 0.2357, 0, 0.7015], ["As", "2n", 0.2658, 0.5, 0.3005]], "relaxed_in": "r²SCAN+rVV10", "before_relaxation": {"source": "a calculated one from the Alexandria database", "space_group": "P2/m", "cell": {"a": 7.31, "b": 4.316, "c": 7.823, "beta": 108.57}, "sites": [["Ba", "1a", 0, 0, 0], ["Ba", "1e", 0.5, 0.5, 0], ["Pa", "1f", 0, 0.5, 0.5], ["Sc", "1g", 0.5, 0, 0.5], ["As", "2m", 0.2345, 0, 0.6999], ["As", "2n", 0.2664, 0.5, 0.3022]]}}, "notes_on_the_results": {"notes": ["With a gap as narrow as this crystal's, r²SCAN+rVV10 can put the wrong valley lowest, as it does in Ge.", "Through its 6 As, Ba1 shares edges with 6 Ba, 4 Pa and 2 Sc, and corners with 6 Sc. Through its 6 As, Ba2 shares edges with 6 Ba, 2 Pa and 4 Sc, and corners with 6 Pa. Through its 6 As, Pa shares edges with 6 Ba, 2 Pa and 4 Sc, and corners with 6 Ba. Through its 6 As, Sc shares edges with 6 Ba, 4 Pa and 2 Sc, and corners with 6 Ba.", "The formation energy is relative to bcc Ba, tetragonal Pa, hcp Sc (ferromagnetic in r²SCAN+rVV10, unlike the real metal; the moments lower that metal by about 40 meV per Sc atom) and grey As.", "No moments survive from a start with parallel spins.", "The band gap is indirect, from the zone-boundary point k = (0.5, 0, −0.5) to Γ. The least direct gap lies at Γ. Here k is in the reciprocal axes of the conventional cell.", "Spin–orbit coupling changes the gap by at most a third, and on average narrows the direct gaps by under a third of the least one, so the bands are taken not to be inverted by it.", "In r²SCAN+rVV10, a gap as narrow as this crystal's is often half the real one, or less."]}, "run_times": {"relaxation_and_ground_state": ["The learned potential PET-MAD, first guess at the structure, which DFT may not use (8 atoms): 13 s on 4 vCPUs (Intel Xeon).", "r²SCAN+rVV10 single point, 5 runs (8 atoms): from 8 s (54 k-points, light settings) to 19 s (48 k-points, spin-polarised) on 4 vCPUs (Intel Xeon), summing to 63 s.", "r²SCAN+rVV10 single point (8 atoms, 256 k-points): 4 s on 16 vCPUs (AMD EPYC).", "r²SCAN+rVV10 relaxation (8 atoms, 80 k-points, 5 steps): 10 s on 16 vCPUs (Intel Xeon).", "r²SCAN+rVV10 single point with band energies (8 atoms, 96 k-points, bands at 180 k-points): 12 s on 16 vCPUs (Intel Xeon).", "r²SCAN+rVV10 single point with band energies, 2 runs (8 atoms, 96 k-points): 16 s (bands at 11 k-points) and 18 s (bands at 21 k-points) on 4 vCPUs (Intel Xeon).", "r²SCAN+rVV10+SOC single point with band energies, 2 runs (8 atoms, 54 k-points): 12 s (with a search for the band edges over many further k-points) and 14 s (bands at 10 k-points) on 16 vCPUs (Intel Xeon).", "Together these used 21 vCPU-minutes."]}}